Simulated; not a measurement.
{"formula": "AgCu2PSe4", "space_group": "I-42m", "property": "surface energy and band edges", "of": {"face": "(0 0 1)", "termination": "half a plane of Cu, with 2 Se at 1.24 Å beneath it as cut"}, "method": {"name": "r²SCAN on a slab, with HSE06 for the band edges that are marked so", "program": "dft", "known_error": "In our tests on ten faces, ionisation energies were on average 0.4 eV off in HSE06 and 0.8 in r²SCAN, and up to 1.1 and 1.7 too low (MgO), and seven faces' affinities 0.3 and 0.4 eV off on average, and up to 0.9 and 1.2; the surface energy is untested."}, "notes": ["The cut leaves half of one plane on each side, and a face that ends in a whole plane can have very different values.", "The cut breaks 11.9 Cu–Se (2.40 Å) bonds per nm², for the two new faces together.", "The slab is bare and stoichiometric. A learned potential (PET-OMat) chose its cut and starting positions, from which r²SCAN relaxed it, with its middle held. A reconstruction may have been missed.", "The remaining notes are on the crystal's structure and ground state.", "r²SCAN puts Cu's and Ag's filled d levels too high, so such a compound's gap is typically 0.6 to 1.1 eV too narrow, and can close."], "caution": "Some of these results are doubtful; see the notes after them.", "values": {"surface_energy_J_per_m2": 0.3, "ionisation_energy_eV": 4.81, "electron_affinity_eV": 4.28, "ionisation_energy_hse06_eV": 5.22, "electron_affinity_hse06_eV": 3.97, "gap_at_face_eV": 0.53, "tensile_surface_stress_averaged_over_directions_N_per_m": 0.2, "outer_atoms_move_out_from_slab_middle_A": {"Cu": -1.16}}, "structure": {"cell": {"a": 5.788, "c": 10.389}, "sites": [["Ag", "2a", 0, 0, 0], ["Cu", "4d", 0, 0.5, 0.25], ["P", "2b", 0, 0, 0.5], ["Se", "8i", 0.2214, 0.2214, 0.3693]], "relaxed_in": "r²SCAN", "starting_structure": "a calculated one from the Alexandria database", "slab": {"atoms": 32, "thickness_A": 20.8, "surface_cell": {"a": 5.79, "b": 5.79, "gamma": 90.0}}}, "ground_state": {"method": "r²SCAN", "program": "dft", "energy_above_hull_meV_per_atom": 0, "magnetic_order": "none"}, "notes_on_the_results": {"notes": ["Relaxing moves Cu atoms by up to 1.2 Å, so the values are of a face that has rearranged, and may no longer end as it was cut."]}, "run_times": {"this_property": ["The learned potential PET-OMat, first guess at the structure, which DFT may not use (8 atoms): 10 s on 4 vCPUs (AMD EPYC).", "The learned potential PET-OMat, screening and relaxations of candidate slabs, 3 runs (at most 128 atoms): from 42 s (1 face) to 4.2 min (13 faces) on 16 vCPUs (Intel Xeon), summing to 5.9 min.", "r²SCAN relaxation in a fixed cell, 7 runs (cell with vacuum): from 25 s (24 atoms, 16 k-points, 5 steps) to 2.1 min (64 atoms, 8 k-points, 6 steps) on 16 vCPUs (AMD EPYC), summing to 7.3 min.", "r²SCAN single point, 7 runs: from 19 s (8 atoms, 175 k-points) to 1.7 min (8 atoms, 1,296 k-points) on 4 vCPUs (AMD EPYC), summing to 5.5 min.", "r²SCAN single point, 12 runs: from 22 s (32 atoms, 25 k-points, cell with vacuum) to 7.4 min (80 atoms, 45 k-points, cell with vacuum) on 16 vCPUs (AMD EPYC), summing to 21 min.", "r²SCAN single point with band energies, 2 runs (cell with vacuum): 46 s (32 atoms, 25 k-points, bands at 28 k-points) and 2.9 min (64 atoms, 15 k-points, bands at 18 k-points) on 16 vCPUs (AMD EPYC).", "r²SCAN single point with band energies (8 atoms, 5×5×5 k-mesh, bands at 1 k-point): 9 s on 4 vCPUs (AMD EPYC).", "HSE06 single point with band energies (8 atoms, 5×5×5 k-mesh, bands at 4 k-points): 52 s on 16 vCPUs (AMD EPYC).", "HSE06 single point, 2 runs (24 atoms, cell with vacuum): 4.6 min (9 k-points) and 19 min (16 k-points) on 16 vCPUs (AMD EPYC).", "HSE06 single point (48 atoms, 6 k-points, cell with vacuum): 41 min on 32 vCPUs (AMD EPYC).", "Together these used 39 vCPU-hours.", "These runs were for 4 cuts of its faces together."]}}